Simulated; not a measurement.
{"formula": "CaPb4Se5", "space_group": "I4/mmm", "property": "spin–orbit splittings at the band edges", "method": {"name": "r²SCAN with spin–orbit coupling", "program": "dft", "known_error": "In our tests on 11 semiconductors with no atom heavier than tellurium, r²SCAN's split-off energies were typically 5% under the measured ones (in Carrier and Wei, arXiv:cond-mat/0403409), while its gaps are usually too narrow, and its spin splittings have had only one test against measurement (Sakano et al., arXiv:1205.3005)."}, "notes": ["The bands, and so the gap, were made self-consistent with spin–orbit coupling, with no atom moved.", "The crystal has an inversion, which with time reversal keeps every level twofold, so no band's spins are split.", "Coordinates of k are in the reciprocal axes of the conventional cell.", "The remaining notes are on the crystal's structure and ground state.", "The ground state's two gaps alone don't show whether spin–orbit coupling has inverted the bands.", "Without spin–orbit coupling, the gap in r²SCAN+rVV10 of a compound of Pb, Bi or Po can be far wider than the real one, as it is in PbTe and Bi₂Te₃.", "With spin–orbit coupling a gap in r²SCAN+rVV10 is usually too narrow, unless the bands are inverted, so it needn't be nearer the real one than the gap without."], "caution": "Some of these results are doubtful; see the notes after them.", "values": {"r²SCAN_gap_without_the_coupling_eV": 0.96, "r²SCAN_gap_with_the_coupling_eV": 0.39, "valence_top_at": "near k = (0.48, 0, 0)", "conduction_bottom_at": "near k = (0.48, 0, 0)", "valence_spin_splitting_meV": 0, "valence_spin_splitting_coefficient_α_eV_Å": 0, "conduction_spin_splitting_meV": 0, "conduction_spin_splitting_coefficient_α_eV_Å": 0}, "structure": {"cell": {"a": 4.316, "c": 30.54}, "sites": [["Ca", "2a", 0, 0, 0], ["Pb", "4e", 0, 0, 0.1997], ["Pb", "4e", 0, 0, 0.4011], ["Se", "2b", 0, 0, 0.5], ["Se", "4e", 0, 0, 0.097], ["Se", "4e", 0, 0, 0.2995]], "relaxed_in": "r²SCAN+rVV10", "starting_structure": "a calculated one from the Alexandria database"}, "ground_state": {"method": "r²SCAN+rVV10", "program": "dft", "energy_above_hull_meV_per_atom": 9, "magnetic_order": "none"}, "notes_on_the_results": {"notes": ["In so narrow a gap the coupling may have inverted the bands, which this calculation doesn't check.", "Without the coupling, the conduction edge at the zone-boundary point k = (0.5, 0, 0.5) has three levels within 479 meV. With it, the second pair of levels there lies 335 meV higher than the first, and the third 623 meV higher. The closest fit to one threefold level has a split-off energy of 329 meV. That doesn't count as a value, since levels so far apart may be unrelated, and fit by chance.", "Without the coupling, the valence edge isn't a threefold level that lies clear of the other bands, so it gets no split-off energy."]}, "run_times": {"this_property": ["r²SCAN single point, 2 runs (10 atoms): 14 s (49 k-points) and 21 s (144 k-points) on 4 vCPUs (Intel Xeon).", "r²SCAN single point with band energies, 4 runs (10 atoms, 49 k-points): from 17 s (bands at 22 k-points) to 29 s (bands at 18 k-points) on 4 vCPUs (Intel Xeon), summing to 93 s.", "r²SCAN+SOC single point with band energies (10 atoms, 49 k-points, with a search for the band edges over many further k-points): 33 s on 16 vCPUs (AMD EPYC).", "Together these used 17 vCPU-minutes."]}}